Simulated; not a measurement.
{"formula": "ThSi2", "space_group": "P6/mmm", "property": "relaxed structure and ground state", "method": {"name": "BEEF-vdW", "program": "VASP 6.6.1", "in_general": "The crystal is relaxed with density functional theory in VASP, a plane-wave PAW code, using BEEF-vdW, a nonlocal van der Waals functional that was trained on molecules, solids and surfaces, with spin. DFT starts from a learned potential's guess (PET-MAD or PET-OMat) where that lies near the starting structure, and from the starting structure too where the guess goes far. A few collinear magnetic orders are tried wherever a moment survives, and the relaxation keeps the starting symmetry unless such an order lowers it. All this is at 0 K, for perfectly ordered crystals, without zero-point energy, spin–orbit coupling or a Hubbard U. VASP gives the energies, forces and stresses, and our own optimiser moves the atoms and the cell, with the stress corrected for the finite cutoff.", "caveats": ["Real samples usually lack some of their Si. This is the ideal structure, with none missing."]}, "notes": ["Thorium has no stable isotope, so this crystal is radioactive."], "structure": {"cell": {"a": 4.116, "c": 4.166}, "sites": [["Th", "1a", 0, 0, 0], ["Si", "2d", "1/3", "2/3", 0.5]], "relaxed_in": "BEEF-vdW", "starting_structure": "a measured one from the Crystallography Open Database", "before_relaxation": {"space_group": "P6/mmm", "cell": {"a": 4.136, "c": 4.126}, "sites": [["Th", "1a", 0, 0, 0], ["Si", "2d", "1/3", "2/3", 0.5]]}}, "values": {"volume_Å3_per_atom": 20.38, "density_g_per_cm3": 7.83, "formation_energy_eV_per_atom": -0.611, "band_gap_eV": 0.0, "magnetic_order": "none"}, "measured": ["Measured at an unlisted temperature: a = 4.136 Å and c = 4.126 Å (Brown, Acta Crystallographica 14, 860, 1961; COD 2310354). The relaxed volume is the same."], "notes_on_the_results": {"notes": ["Relaxed ThSi₂: space group P6/mmm, 3 atoms in the primitive cell, 20.38 Å³ per atom, 7.83 g/cm³", "Neighbours: Th has 12 Si at 3.16 Å. Si has 3 Si at 2.38 Å and 6 Th at 3.16 Å.", "Formation energy: −0.611 eV per atom, from fcc Th (space group Fm-3m) and Si (space group Fd-3m).", "Magnetism: no moments. No lower state came from starting with parallel spins.", "Band gap (BEEF-vdW): none, so it is a metal. The density of states at the Fermi level, averaged over about 0.1 eV, is 0.48 per eV per atom."]}, "run_times": {"this_calculation": ["VASP, BEEF-vdW single point, 3 runs (3 atoms, light settings): from 17 s (5×5×5 k-mesh, spin-polarised) to 26 s (8×8×8 k-mesh, spin-polarised) on 16 vCPUs, summing to 64 s.", "The learned potential PET-OMat, finite-difference Hessian to precondition DFT's relaxation, 2 runs (3 atoms): 7 s each on 4 vCPUs (Intel Xeon).", "VASP, BEEF-vdW relaxation, 2 runs (3 atoms): 75 s (392 k-points, 5 steps) and 2.4 min (13×13×13 k-mesh, 4 steps) on 16 vCPUs (AMD EPYC).", "VASP, BEEF-vdW single point with band energies (3 atoms, 10×10×10 k-mesh, bands at 171 k-points): 55 s on 16 vCPUs (AMD EPYC).", "Together these used 90 vCPU-minutes."]}}